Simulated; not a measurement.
{"series": "Capture at the levels of Mg_Si–P_C in 4H-SiC", "what_changes": "the charge", "about": "These values are gathered from the members' own records, and the series may have further members that aren't given here. A pair of members is compared in the methods that have both. The methods disagree on it if two put it in opposite orders, each by more than any stated margin, and it's otherwise too close to tell if one is within that margin. Signs are counted likewise. A percentage is null where the mean size is within the margin. Agreement between methods doesn't show that they're right.", "quantities": [{"quantity": "the level above the valence band, in eV", "methods_and_checks": ["DFT, in supercells of 120 to 224 sites, with the screened hybrid HSE06, r²SCAN with 1/ε∞ of exact exchange (DD-r²SCAN), the middle-range hybrid HISS and plain r²SCAN. Each has its own band edges and its own curves, along the line between the two charges' minima. A small v is a vacancy. HSE06's levels passed their lab check, missing 55 measured ones, mostly in Si, Ge and GaN, by 0.13 eV on average (10% of the gap), while HISS's and r²SCAN's failed it. HSE06's differences within a host missed by 0.14 eV, nearly their own mean size, its only three in oxides were about 0.4 eV too shallow, and no gate oxide or silicon nitride was checked."], "members": [{"member": "(+2/+1)", "note": "It lies on the quasi-cubic site of C and the quasi-cubic site of Si. Its own record has further notes. It's outside the gap in r²SCAN.", "HSE06": 0.06, "DD-r²SCAN": 0.22, "HISS": 0.3, "r²SCAN": -0.22}, {"member": "(+1/0)", "note": "It lies on the quasi-cubic site of C and the quasi-cubic site of Si. Its own record has further notes.", "HSE06": 0.44, "DD-r²SCAN": 0.6, "HISS": 0.7, "r²SCAN": 0.15}, {"member": "(0/-1)", "note": "It lies on the quasi-cubic site of C and the quasi-cubic site of Si.", "HSE06": 0.86, "DD-r²SCAN": 1.03, "HISS": 1.13, "r²SCAN": 0.58}], "agreement": {"margin": 0.03, "all methods": {"on_each_member's_sign": {"agree": 2}, "on_each_pair's_order": {"agree": 3, "disagree": 0}}, "DD-r²SCAN against HSE06": {"on_each_member's_sign": {"agree": 3, "disagree": 0}, "on_each_pair's_order": {"agree": 3, "disagree": 0}, "mean_difference": 0.163, "mean_absolute_difference_as_percent_of_the_mean_size": 36.0, "mean_absolute_difference_in_changes_between_members_as_percent_of_their_mean_size": 1.3}, "HISS against HSE06": {"on_each_member's_sign": {"agree": 3, "disagree": 0}, "on_each_pair's_order": {"agree": 3, "disagree": 0}, "mean_difference": 0.257, "mean_absolute_difference_as_percent_of_the_mean_size": 56.6, "mean_absolute_difference_in_changes_between_members_as_percent_of_their_mean_size": 3.7}, "r²SCAN against HSE06": {"on_each_member's_sign": {"agree": 2}, "on_each_pair's_order": {"agree": 3, "disagree": 0}, "mean_difference": -0.283, "mean_absolute_difference_as_percent_of_the_mean_size": 62.5, "mean_absolute_difference_in_changes_between_members_as_percent_of_their_mean_size": 1.3}}}, {"quantity": "the mean of the two charges' relaxation energies, in eV", "methods_and_checks": ["DFT, in supercells of 120 to 224 sites, with the screened hybrid HSE06, r²SCAN with 1/ε∞ of exact exchange (DD-r²SCAN), the middle-range hybrid HISS and plain r²SCAN. Each has its own band edges and its own curves, along the line between the two charges' minima. A small v is a vacancy. These missed their lab check: 20 in HSE06, mostly in GaN, were too large by 0.17 eV on average (53% of their mean), as an offset and not a factor, though changes within a host were good to 28%."], "members": [{"member": "(+2/+1)", "note": "It lies on the quasi-cubic site of C and the quasi-cubic site of Si. Its own record has further notes.", "HSE06": 0.37, "DD-r²SCAN": 0.4, "HISS": 0.47, "r²SCAN": 0.25}, {"member": "(+1/0)", "note": "It lies on the quasi-cubic site of C and the quasi-cubic site of Si. Its own record has further notes.", "HSE06": 0.37, "DD-r²SCAN": 0.4, "HISS": 0.47, "r²SCAN": 0.23}, {"member": "(0/-1)", "note": "It lies on the quasi-cubic site of C and the quasi-cubic site of Si.", "HSE06": 0.38, "DD-r²SCAN": 0.41, "HISS": 0.48}]}, {"quantity": "the classical barrier to capturing a hole, in eV, where the level is in the gap and the curves give one under 2.5", "methods_and_checks": ["DFT, in supercells of 120 to 224 sites, with the screened hybrid HSE06, r²SCAN with 1/ε∞ of exact exchange (DD-r²SCAN), the middle-range hybrid HISS and plain r²SCAN. Each has its own band edges and its own curves, along the line between the two charges' minima. A small v is a vacancy. These missed their lab check: half of 16 in HSE06 were 0.12 to 2.3 eV where the measured activation energy is under 0.09, so a high one doesn't show that the real capture is slow."], "members": [{"member": "(+2/+1)", "note": "It lies on the quasi-cubic site of C and the quasi-cubic site of Si. Its own record has further notes.", "HSE06": 0.06, "DD-r²SCAN": 0.02, "HISS": 0.01}, {"member": "(+1/0)", "note": "It lies on the quasi-cubic site of C and the quasi-cubic site of Si. Its own record has further notes. HSE06's, DD-r²SCAN's and HISS's rest on an extended curve.", "HSE06": 0.01, "DD-r²SCAN": 0.04, "HISS": 0.04, "r²SCAN": 0.01}, {"member": "(0/-1)", "note": "It lies on the quasi-cubic site of C and the quasi-cubic site of Si. HSE06's, DD-r²SCAN's, HISS's and r²SCAN's rest on an extended curve."}]}]}